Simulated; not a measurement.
{"material": "amorphous SiO₂/largely crystalline HfO₂ with an oxide layer of 50% Ge and 50% Lu, at 10.9×10¹⁴ cations/cm²", "family": "thinner and thicker dipole layers between amorphous silica and largely crystalline hafnia", "design": {"dopant": "Ge", "codopant": "Lu", "share": 50, "cations": 12}, "added_cations_1e14_per_cm2": {"Ge": 5.44, "Lu": 5.44}, "method": "Learned potentials made this structure. NEP89 quenched the two films, and PET-MAD relaxed them, and then, with every mass set to 25 u, melted the middle of the stack at 5000 K, held it at 3200 K for 4.5 ps, cooled it to 1400 K in 9 ps and then to 100 K, and relaxed it. r²SCAN at 500 eV (PAW, Γ point, dipole correction) then relaxed it for up to 12 steps, towards 0.12 eV/Å. Atoms tagged 0 stayed where the potentials put them, and those tagged 2 moved as one body. The undoped stacks' and crystalline oxides' values were calculated beforehand in the DFT code, with the same PAW files. A threshold shift is the vacuum step of a blank, which is the same stack with a layer of HfO₂, less this stack's. The blank's layer has as many cations as this one. What HSE06 adds to the blank is taken from a blank with eight. No cell was tested for whether bonds still join the silica to the hafnia.", "check_against_measurements": "At this dose the method failed its check. With La, Al and Y, mean shifts from the blank were 0.37 V off, where predicting no shift gives 0.29, though the three came out in the measured order. From the stack with no layer, which wasn't the check's zero, they were 0.20 V off. The measured values were interpolated or scaled from other doses, and the other elements and quantities are unchecked at this one. No measured shift was compared for Ge. No measured shift was compared for Lu.", "limits": "There is no silicon channel, gate metal or fixed charge, and the layer was put at the interface by hand. The potentials have no explicit long-range electrostatics. PET-MAD's energies favour large dipoles more than r²SCAN's do, so it probably exaggerates differences between layers. The slab's free faces can set its gap. The melt's height is fixed by an assumed volume for each oxide, which the added thickness mostly repeats.", "note": "This is one small glass. Its step scatters from glass to glass by 0.6 to 1.2 V, depending on the layer, so only the mean of many is a prediction. A state's shares are as the DFT code divides it among the atoms, and another division would give other shares.", "zero_of_the_shifts": "The blank only adds HfO₂ to HfO₂, which should shift nothing, yet its vacuum step lies 0.41 ± 0.05 V from that of the stack with no layer, for an unknown cause. So the zero of these shifts is unsure by about that much, and those from the blank were mostly more negative than the measured ones. This layer's mean shift is negative from the blank and positive from the stack with no layer, so the calculation doesn't show which way it moves a threshold.", "threshold_shift_of_all_cells_V": {"mean": -0.181, "standard_error": 0.082, "cells": 127, "mean_from_the_stack_with_no_layer": 0.219}, "r2SCAN": {"vacuum_step_hafnia_less_silica_eV": -0.683, "slab_gap_eV": 4.084, "highest_filled_state_shares": {"Si": 0.0, "O": 0.94, "Hf": 0.04, "Ge": 0.0, "Lu": 0.02}, "lowest_empty_state_shares": {"Si": 0.11, "O": 0.59, "Hf": 0.04, "Ge": 0.22, "Lu": 0.05}, "threshold_shift_V": -1.037, "largest_force_left_eV_per_angstrom": 0.082, "dopants": {"Ge": {"effective_coordination_number": 4.09, "oxygen_bond_angstrom": 1.763, "share_of_its_oxygens_on_Si": 0.48, "share_of_its_oxygens_on_Hf": 0.44}, "Lu": {"effective_coordination_number": 4.93, "oxygen_bond_angstrom": 2.184, "share_of_its_oxygens_on_Si": 0.68, "share_of_its_oxygens_on_Hf": 0.25}}, "Si_O_Si_bridges": 35, "oxygens_on_one_Si": 26, "O_O_bonds": 0}, "structure_from_the_learned_potentials": {"cell_angstrom": [10.5, 10.5, 31.0], "elements": "Si O O Si Si O O O O Si O O O Si O Si O Si O O O O Si O Si Si Si Si O O Si O O O Si Si Si Si O O O O Si O O O Si O O O O O O O O Si O O O O O O O O O Si O Si O Si O Si O O O Hf O O Hf O Hf Hf Hf O O Hf Hf O Hf O O O Hf O Hf O O O O O Hf Hf O O Hf O Hf O O O O O O Hf Hf O O Hf O O O O O Hf O Hf O O O Hf O Hf O O O Hf Hf O O Hf O O O O Ge Lu O O O O O O Ge O O O O Lu O O Lu Ge O O Ge Lu Ge Lu Ge O O Lu O O O O O", "tags": "011110101110101011011100011100110011010010000101001111111101111000100001212211212121211222211211112122212211112111122122121122222212211212112121111111111111111111111111111111111", "positions_angstrom": [[6.169, 8.598, 8.766], [0.749, 0.022, 11.533], [10.046, 3.123, 10.011], [9.732, 10.099, 11.256], [5.892, 5.324, 13.67], [3.147, 6.063, 7.007], [2.384, 4.97, 11.063], [7.966, 6.501, 6.263], [5.571, 8.169, 10.311], [9.393, 4.21, 11.056], [4.505, 5.222, 14.458], [3.481, 0.656, 8.426], [4.485, 3.489, 11.68], [1.668, 5.991, 7.697], [5.743, 6.119, 12.194], [1.436, 3.488, 6.398], [4.877, 9.242, 14.068], [3.672, 8.979, 15.032], [7.749, 8.847, 8.957], [2.005, 5.386, 18.116], [5.33, 1.043, 10.435], [1.586, 7.357, 11.698], [9.06, 3.06, 6.743], [9.16, 4.525, 7.388], [2.323, 1.757, 8.614], [7.487, 6.314, 15.897], [1.44, 7.172, 13.292], [1.353, 6.12, 10.637], [2.502, 4.258, 5.384], [5.231, 5.897, 5.607], [8.715, 7.774, 9.706], [6.849, 6.421, 14.412], [0.892, 1.212, 9.136], [1.892, 6.64, 9.177], [6.49, 7.355, 11.506], [0.038, 0.874, 15.304], [6.396, 6.218, 6.751], [2.453, 0.712, 16.874], [6.425, 4.864, 7.688], [9.197, 1.808, 7.777], [7.812, 4.035, 10.838], [5.918, 7.503, 7.606], [6.14, 3.351, 7.111], [2.119, 2.193, 7.062], [5.834, 2.175, 8.18], [2.9, 2.835, 9.659], [3.899, 4.96, 6.034], [6.797, 8.654, 12.466], [10.445, 3.09, 5.803], [4.702, 3.563, 6.362], [0.004, 7.714, 13.817], [1.949, 2.719, 12.179], [9.734, 3.928, 12.605], [10.322, 5.579, 10.696], [2.573, 7.923, 14.271], [3.018, 3.508, 11.127], [3.356, 2.06, 17.062], [9.05, 0.68, 10.233], [7.493, 2.953, 6.228], [1.668, 5.635, 13.704], [7.838, 6.918, 10.77], [9.792, 8.653, 10.519], [3.237, 0.188, 12.474], [9.209, 6.753, 8.594], [0.376, 6.528, 6.776], [5.028, 0.92, 8.845], [8.6, 7.513, 15.977], [9.854, 1.72, 9.259], [5.696, 10.062, 8.345], [9.309, 6.097, 7.146], [1.32, 4.409, 7.757], [0.774, 5.177, 17.076], [7.366, 10.182, 23.798], [5.607, 8.81, 22.009], [2.112, 2.447, 25.563], [5.616, 3.818, 24.088], [0.668, 6.773, 16.417], [0.011, 0.823, 19.652], [3.868, 6.402, 25.191], [2.227, 6.388, 21.18], [2.116, 3.817, 24.09], [5.681, 10.055, 20.271], [9.115, 9.068, 24.091], [9.149, 0.967, 21.722], [5.618, 5.256, 25.614], [7.472, 2.075, 21.399], [0.272, 7.346, 21.523], [7.364, 7.656, 23.606], [0.368, 6.403, 25.191], [0.363, 7.655, 23.606], [9.116, 7.698, 25.564], [5.742, 9.396, 18.02], [9.04, 9.864, 20.152], [5.618, 0.007, 25.613], [1.912, 4.751, 20.064], [2.031, 8.744, 22.002], [9.101, 8.728, 21.961], [9.165, 3.572, 21.974], [2.113, 7.697, 25.566], [0.751, 3.14, 19.819], [2.115, 9.067, 24.092], [7.368, 6.403, 25.19], [3.86, 7.655, 23.607], [8.804, 9.58, 18.156], [0.366, 1.154, 25.188], [0.366, 10.181, 23.8], [0.485, 2.038, 21.499], [10.089, 4.265, 17.628], [3.897, 9.075, 20.122], [0.211, 8.59, 19.99], [0.362, 2.405, 23.604], [5.386, 6.298, 21.493], [6.047, 1.541, 16.744], [9.811, 2.455, 18.45], [7.236, 7.299, 21.567], [9.116, 0.006, 25.614], [3.859, 2.405, 23.605], [5.541, 4.97, 19.828], [0.368, 4.932, 23.801], [2.116, 0.006, 25.615], [2.054, 3.565, 21.973], [5.613, 2.448, 25.56], [3.764, 3.936, 20.103], [3.818, 7.643, 21.511], [2.119, 5.255, 25.616], [3.866, 1.154, 25.189], [9.113, 2.448, 25.56], [3.866, 4.932, 23.801], [5.614, 7.698, 25.562], [9.116, 3.819, 24.088], [2.289, 1.097, 21.32], [7.367, 1.155, 25.187], [3.865, 10.181, 23.801], [8.982, 6.23, 21.953], [5.629, 1.01, 21.737], [5.615, 9.069, 24.09], [3.984, 2.32, 21.381], [7.361, 2.407, 23.604], [5.866, 3.553, 21.528], [7.412, 10.419, 17.153], [9.117, 5.257, 25.614], [8.527, 1.644, 17.188], [7.367, 4.934, 23.798], [1.126, 1.284, 14.104], [8.961, 4.852, 20.697], [0.713, 3.611, 13.918], [7.368, 0.735, 19.782], [8.455, 3.251, 19.733], [4.614, 1.373, 19.47], [10.335, 9.764, 15.532], [9.468, 2.025, 14.875], [5.573, 3.79, 18.188], [10.174, 7.988, 15.519], [6.546, 0.829, 12.857], [7.251, 8.663, 20.139], [6.584, 3.828, 13.649], [7.559, 10.017, 15.196], [1.899, 9.929, 20.008], [6.426, 6.754, 17.037], [7.951, 4.8, 16.103], [2.95, 5.937, 15.486], [7.482, 9.994, 13.489], [9.047, 10.094, 12.724], [2.922, 10.308, 15.573], [4.9, 2.203, 17.909], [5.027, 10.028, 11.966], [5.17, 7.755, 17.696], [7.553, 2.883, 15.543], [1.78, 0.969, 12.512], [10.485, 5.622, 20.189], [2.419, 10.216, 18.073], [6.401, 2.764, 11.699], [4.643, 6.688, 18.98], [7.468, 5.662, 20.089], [1.444, 4.365, 15.834], [3.973, 7.888, 16.326], [0.901, 1.356, 16.635]]}, "structure_after_r2SCAN": {"cell_angstrom": [10.5, 10.5, 31.0], "elements": "Si O O Si Si O O O O Si O O O Si O Si O Si O O O O Si O Si Si Si Si O O Si O O O Si Si Si Si O O O O Si O O O Si O O O O O O O O Si O O O O O O O O O Si O Si O Si O Si O O O Hf O O Hf O Hf Hf Hf O O Hf Hf O Hf O O O Hf O Hf O O O O O Hf Hf O O Hf O Hf O O O O O O Hf Hf O O Hf O O O O O Hf O Hf O O O Hf O Hf O O O Hf Hf O O Hf O O O O Ge Lu O O O O O O Ge O O O O Lu O O Lu Ge O O Ge Lu Ge Lu Ge O O Lu O O O O O", "tags": "011110101110101011011100011100110011010010000101001111111101111000100001212211212121211222211211112122212211112111122122121122222212211212112121111111111111111111111111111111111", "positions_angstrom": [[6.169, 8.598, 8.766], [0.761, 0.009, 11.486], [10.041, 3.132, 9.986], [9.739, 10.099, 11.239], [5.909, 5.338, 13.624], [3.147, 6.063, 7.007], [2.391, 4.982, 11.044], [7.966, 6.501, 6.263], [5.578, 8.173, 10.305], [9.383, 4.22, 11.024], [4.541, 5.247, 14.444], [3.481, 0.656, 8.426], [4.49, 3.504, 11.648], [1.668, 5.991, 7.697], [5.721, 6.135, 12.163], [1.436, 3.488, 6.398], [4.85, 9.195, 14.006], [3.631, 8.981, 14.97], [7.749, 8.847, 8.957], [2.028, 5.407, 18.04], [5.332, 1.046, 10.428], [1.558, 7.362, 11.68], [9.06, 3.06, 6.743], [9.16, 4.525, 7.388], [2.323, 1.757, 8.614], [7.48, 6.296, 15.848], [1.399, 7.158, 13.27], [1.346, 6.12, 10.629], [2.502, 4.258, 5.384], [5.231, 5.897, 5.607], [8.714, 7.772, 9.702], [6.912, 6.412, 14.334], [0.892, 1.212, 9.136], [1.892, 6.64, 9.177], [6.504, 7.358, 11.496], [0.023, 0.859, 15.232], [6.396, 6.218, 6.751], [2.451, 0.744, 16.77], [6.425, 4.864, 7.688], [9.197, 1.808, 7.777], [7.804, 4.05, 10.793], [5.918, 7.503, 7.606], [6.14, 3.351, 7.111], [2.119, 2.193, 7.062], [5.834, 2.175, 8.18], [2.909, 2.851, 9.632], [3.899, 4.96, 6.034], [6.838, 8.65, 12.448], [10.445, 3.09, 5.803], [4.702, 3.563, 6.362], [-0.054, 7.661, 13.788], [1.953, 2.716, 12.137], [9.727, 3.928, 12.567], [10.316, 5.582, 10.673], [2.518, 7.937, 14.237], [3.02, 3.52, 11.105], [3.334, 2.107, 16.949], [9.046, 0.683, 10.227], [7.493, 2.953, 6.228], [1.67, 5.626, 13.665], [7.837, 6.904, 10.753], [9.787, 8.652, 10.51], [3.243, 0.194, 12.408], [9.209, 6.753, 8.594], [0.376, 6.528, 6.776], [5.028, 0.92, 8.845], [8.595, 7.48, 15.991], [9.854, 1.72, 9.259], [5.696, 10.062, 8.345], [9.309, 6.097, 7.146], [1.32, 4.409, 7.757], [0.779, 5.199, 17.021], [7.363, 10.224, 23.688], [5.602, 8.847, 21.9], [2.109, 2.488, 25.454], [5.613, 3.86, 23.979], [0.676, 6.786, 16.369], [0.016, 0.864, 19.557], [3.865, 6.444, 25.082], [2.221, 6.426, 21.092], [2.113, 3.858, 23.981], [5.671, 10.083, 20.172], [9.112, 9.11, 23.981], [9.132, 1.01, 21.608], [5.616, 5.298, 25.505], [7.466, 2.112, 21.286], [0.273, 7.38, 21.421], [7.361, 7.698, 23.497], [0.365, 6.445, 25.082], [0.36, 7.697, 23.497], [9.113, 7.74, 25.454], [5.742, 9.402, 17.934], [9.041, 9.887, 20.053], [5.615, 0.048, 25.504], [1.913, 4.784, 19.988], [2.027, 8.79, 21.888], [9.102, 8.768, 21.853], [9.167, 3.615, 21.871], [2.11, 7.738, 25.456], [0.746, 3.182, 19.721], [2.112, 9.109, 23.983], [7.365, 6.445, 25.081], [3.858, 7.697, 23.498], [8.836, 9.59, 18.061], [0.363, 1.196, 25.079], [0.363, 10.223, 23.691], [0.482, 2.083, 21.4], [10.078, 4.313, 17.565], [3.895, 9.116, 20.018], [0.208, 8.622, 19.885], [0.359, 2.447, 23.495], [5.38, 6.336, 21.395], [6.024, 1.56, 16.661], [9.808, 2.493, 18.363], [7.231, 7.329, 21.466], [9.113, 0.048, 25.505], [3.856, 2.447, 23.495], [5.534, 5.006, 19.734], [0.365, 4.974, 23.692], [2.114, 0.047, 25.505], [2.029, 3.611, 21.869], [5.61, 2.49, 25.45], [3.767, 3.972, 20.031], [3.813, 7.681, 21.406], [2.116, 5.297, 25.506], [3.863, 1.196, 25.08], [9.11, 2.49, 25.45], [3.863, 4.973, 23.691], [5.611, 7.739, 25.453], [9.113, 3.861, 23.979], [2.29, 1.142, 21.218], [7.364, 1.196, 25.078], [3.862, 10.223, 23.691], [8.979, 6.27, 21.854], [5.632, 1.045, 21.63], [5.612, 9.111, 23.98], [3.988, 2.349, 21.28], [7.358, 2.449, 23.494], [5.872, 3.591, 21.426], [7.42, 10.45, 17.135], [9.114, 5.298, 25.505], [8.518, 1.677, 17.114], [7.364, 4.976, 23.689], [1.115, 1.271, 14.04], [8.957, 4.892, 20.596], [0.699, 3.592, 13.893], [7.355, 0.762, 19.64], [8.445, 3.285, 19.636], [4.608, 1.412, 19.367], [10.338, 9.75, 15.46], [9.45, 2.004, 14.797], [5.53, 3.83, 18.083], [10.149, 7.981, 15.491], [6.552, 0.827, 12.85], [7.252, 8.697, 20.041], [6.582, 3.836, 13.581], [7.561, 10.01, 15.177], [1.89, 9.973, 19.901], [6.357, 6.724, 16.932], [7.924, 4.775, 16.046], [2.954, 5.946, 15.448], [7.507, 9.996, 13.473], [9.069, 10.115, 12.711], [2.918, 10.346, 15.467], [4.874, 2.24, 17.806], [5.038, 10.002, 11.954], [5.153, 7.773, 17.613], [7.519, 2.86, 15.468], [1.783, 0.966, 12.46], [10.489, 5.658, 20.094], [2.473, 10.248, 17.97], [6.404, 2.75, 11.664], [4.628, 6.724, 18.909], [7.461, 5.694, 19.989], [1.444, 4.364, 15.792], [3.93, 7.919, 16.272], [0.888, 1.354, 16.555]]}, "run_times": ["melt and quench of 2 cells with the learned potential PET-MAD, 64 runs (177 atoms): 4,263 to 6,006 s each on 4 vCPUs (AMD EPYC).", "r²SCAN relaxation, 127 runs (177 atoms): 154 to 1,325 s each on 16 vCPUs (AMD EPYC, Intel Xeon).", "HSE06 single point, 4 runs (177 atoms): 616 to 988 s each on 16 vCPUs (AMD EPYC, Intel Xeon).", "r²SCAN relaxation (177 atoms): 655 s on 16 vCPUs (Intel Xeon)."]}